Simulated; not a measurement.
{"formula": "Gd3Y13O24", "space_group": "P1", "property": "electronic permittivity and Born charges", "method": {"name": "HSE06 perturbation theory, with the ions held, on the structure from r²SCAN, in its magnetic order", "program": "dft", "known_error": "In our tests of HSE06 on 15 magnetic insulators, beside four in which it gave no value or didn't finish, the electronic permittivity was typically 6% from the measured one, and no crystal's mean error was much over 10%, except in two compounds of Eu, whose values were 20 and 51% too high."}, "notes": ["The indices and the reflectance, at normal incidence, hold well below the gap and above the vibrations, and the polarisability is by Clausius and Mossotti's relation. A single permittivity is a mean over directions, and the single index and the reflectance follow from the mean electronic permittivity. The principal indices are listed lowest first, and the birefringence is their spread.", "Tensors have x along a and y in the plane of a and b, and a Born tensor is that of the atom at its site's listed position, with a row for each direction of the field. An element's sites are numbered in the structure's order.", "The structure's stability wasn't tested in HSE06.", "The remaining notes are on the crystal's structure and ground state.", "The gap in r²SCAN is typically 20 to 30% too narrow, by our tests.", "r²SCAN can choose the wrong magnetic order, or give one to a crystal that really has none."], "caution": "The crystal's structure or ground state is in some doubt; see the notes after the results.", "structure": {"cell": {"a": 9.208, "b": 9.224, "c": 9.224, "alpha": 109.5, "beta": 109.43, "gamma": 109.44}, "sites": [["Gd", "1a", 0, 0, 0], ["Gd", "1a", 0.0318, 0.2173, 0.7483], ["Gd", "1a", 0.8128, 0.5308, 0.781], ["Y", "1a", 0.0321, 0.7165, 0.2502], ["Y", "1a", 0.0654, 0.5007, 0.5638], ["Y", "1a", 0.2506, 0.4686, 0.2832], ["Y", "1a", 0.2818, 0.2492, 0.5306], ["Y", "1a", 0.283, 0.7504, 0.032], ["Y", "1a", 0.3153, 0.0322, 0.7806], ["Y", "1a", 0.4981, 0.998, 0.4976], ["Y", "1a", 0.5309, 0.7827, 0.8137], ["Y", "1a", 0.532, 0.2816, 0.3131], ["Y", "1a", 0.564, 0.4995, 0.0642], ["Y", "1a", 0.7483, 0.966, 0.2804], ["Y", "1a", 0.7813, 0.25, 0.0333], ["Y", "1a", 0.781, 0.7483, 0.5294], ["O", "1a", 0.0104, 0.218, 0.4856], ["O", "1a", 0.0111, 0.4893, 0.303], ["O", "1a", 0.0216, 0.2639, 0.0031], ["O", "1a", 0.0462, 0.4827, 0.8028], ["O", "1a", 0.0523, 0.9752, 0.7678], ["O", "1a", 0.0555, 0.7918, 0.046], ["O", "1a", 0.239, 0.9784, 0.4994], ["O", "1a", 0.2533, 0.2109, 0.2636], ["O", "1a", 0.2722, 0.7823, 0.7928], ["O", "1a", 0.2931, 0.7178, 0.2705], ["O", "1a", 0.316, 0.2917, 0.8008], ["O", "1a", 0.3244, 0.5205, 0.5638], ["O", "1a", 0.51, 0.7068, 0.0203], ["O", "1a", 0.5111, 0.5209, 0.2916], ["O", "1a", 0.5206, 0.0198, 0.2592], ["O", "1a", 0.5413, 0.2381, 0.0624], ["O", "1a", 0.5499, 0.2773, 0.5705], ["O", "1a", 0.5543, 0.0116, 0.7608], ["O", "1a", 0.7369, 0.7383, 0.7567], ["O", "1a", 0.7476, 0.9854, 0.5387], ["O", "1a", 0.7709, 0.4772, 0.9921], ["O", "1a", 0.7889, 0.0208, 0.0728], ["O", "1a", 0.8126, 0.5091, 0.5171], ["O", "1a", 0.8237, 0.7601, 0.3023]], "relaxed_in": "r²SCAN", "starting_structure": "a calculated one from the Materials Project"}, "values": {"electronic_permittivity": 3.59, "refractive_index": 1.89, "principal_refractive_indices": [1.893, 1.894, 1.894], "birefringence": 0.001, "reflectance_below_the_gap": 0.095, "electronic_polarisability_Å3_per_formula_unit": 66.7, "electronic_permittivity_tensor": [[3.58, 0, 0], [0, 3.59, 0], [0, 0, 3.59]], "born_charges_e": [{"site": "Gd1", "mean": 3.68, "tensor": [[3.41, -0.18, -0.01], [-0.13, 3.91, 0.31], [0.01, 0.34, 3.73]]}, {"site": "Gd2", "mean": 3.68, "tensor": [[3.41, 0.08, -0.15], [0.07, 4.09, -0.25], [-0.12, -0.22, 3.55]]}, {"site": "Gd3", "mean": 3.69, "tensor": [[3.44, 0.08, 0.16], [0.05, 3.5, -0.1], [0.11, -0.07, 4.12]]}, {"site": "Y1", "mean": 3.6, "tensor": [[3.81, 0.21, 0.17], [0.26, 3.49, 0.18], [0.15, 0.16, 3.51]]}, {"site": "Y2", "mean": 3.6, "tensor": [[3.84, 0.05, -0.29], [0.02, 3.32, -0.1], [-0.31, -0.13, 3.64]]}, {"site": "Y3", "mean": 3.6, "tensor": [[3.82, -0.26, 0.1], [-0.26, 3.66, -0.07], [0.15, -0.08, 3.33]]}, {"site": "Y4", "mean": 3.74, "tensor": [[4.03, -0.23, -0.35], [-0.14, 3.85, -0.52], [-0.38, -0.5, 3.32]]}, {"site": "Y5", "mean": 3.74, "tensor": [[4.03, 0.42, -0.02], [0.4, 3.01, 0.02], [0.07, 0.04, 4.16]]}, {"site": "Y6", "mean": 3.6, "tensor": [[3.86, -0.28, 0.12], [-0.27, 3.63, -0.08], [0.14, -0.12, 3.31]]}, {"site": "Y7", "mean": 3.6, "tensor": [[3.84, 0.03, -0.28], [0, 3.32, -0.07], [-0.29, -0.08, 3.64]]}, {"site": "Y8", "mean": 3.6, "tensor": [[3.87, 0.24, 0.18], [0.25, 3.47, 0.22], [0.16, 0.18, 3.46]]}, {"site": "Y9", "mean": 3.6, "tensor": [[3.37, 0.09, -0.13], [0.07, 3.92, -0.22], [-0.09, -0.2, 3.51]]}, {"site": "Y10", "mean": 3.6, "tensor": [[3.38, -0.16, 0], [-0.12, 3.77, 0.3], [-0.02, 0.33, 3.65]]}, {"site": "Y11", "mean": 3.6, "tensor": [[3.35, 0.08, 0.13], [0.06, 3.4, -0.12], [0.11, -0.09, 4.04]]}, {"site": "Y12", "mean": 3.74, "tensor": [[4.03, -0.19, 0.37], [-0.26, 3.9, 0.48], [0.31, 0.49, 3.28]]}, {"site": "Y13", "mean": 3.73, "tensor": [[2.83, 0, 0], [0, 4.17, 0.04], [0, -0.04, 4.17]]}, {"site": "O1", "mean": -2.43, "tensor": [[-2.39, -0.22, -0.1], [-0.19, -2.52, -0.16], [-0.14, -0.25, -2.38]]}, {"site": "O2", "mean": -2.43, "tensor": [[-2.18, -0.01, -0.01], [0.04, -2.42, 0.24], [-0.09, 0.28, -2.68]]}, {"site": "O3", "mean": -2.45, "tensor": [[-2.39, 0, 0.28], [-0.04, -2.23, 0.11], [0.26, 0.02, -2.73]]}, {"site": "O4", "mean": -2.46, "tensor": [[-2.47, 0.26, 0.07], [0.35, -2.65, -0.24], [0.06, -0.19, -2.27]]}, {"site": "O5", "mean": -2.44, "tensor": [[-2.71, -0.28, 0.08], [-0.19, -2.35, 0.02], [0.03, 0.01, -2.28]]}, {"site": "O6", "mean": -2.46, "tensor": [[-2.4, 0.25, -0.13], [0.26, -2.68, 0.24], [-0.09, 0.15, -2.3]]}, {"site": "O7", "mean": -2.42, "tensor": [[-2.18, 0.03, 0], [0.06, -2.38, -0.26], [0.07, -0.22, -2.69]]}, {"site": "O8", "mean": -2.45, "tensor": [[-2.4, -0.06, -0.25], [-0.11, -2.19, -0.08], [-0.32, -0.02, -2.75]]}, {"site": "O9", "mean": -2.42, "tensor": [[-2.2, -0.01, 0.02], [-0.1, -2.82, -0.03], [0.02, 0.02, -2.24]]}, {"site": "O10", "mean": -2.42, "tensor": [[-2.17, -0.01, 0.02], [-0.1, -2.83, -0.04], [0.01, 0.01, -2.27]]}, {"site": "O11", "mean": -2.43, "tensor": [[-2.46, -0.06, -0.23], [-0.11, -2.18, -0.05], [-0.29, 0.01, -2.66]]}, {"site": "O12", "mean": -2.42, "tensor": [[-2.19, 0.02, -0.01], [0.06, -2.39, -0.27], [0.08, -0.22, -2.68]]}, {"site": "O13", "mean": -2.42, "tensor": [[-2.41, 0.21, -0.12], [0.22, -2.59, 0.24], [-0.07, 0.15, -2.25]]}, {"site": "O14", "mean": -2.42, "tensor": [[-2.7, -0.3, 0.04], [-0.21, -2.28, -0.02], [-0.02, -0.03, -2.28]]}, {"site": "O15", "mean": -2.42, "tensor": [[-2.39, 0.21, 0.06], [0.29, -2.57, -0.23], [0.05, -0.17, -2.3]]}, {"site": "O16", "mean": -2.42, "tensor": [[-2.41, -0.01, 0.24], [-0.06, -2.16, 0.09], [0.24, 0.01, -2.7]]}, {"site": "O17", "mean": -2.45, "tensor": [[-2.42, -0.23, -0.17], [-0.2, -2.55, -0.26], [-0.2, -0.34, -2.37]]}, {"site": "O18", "mean": -2.41, "tensor": [[-2.19, -0.01, -0.03], [0.03, -2.39, 0.22], [-0.09, 0.27, -2.66]]}, {"site": "O19", "mean": -2.45, "tensor": [[-2.71, 0.21, 0.21], [0.12, -2.32, -0.02], [0.15, -0.03, -2.31]]}, {"site": "O20", "mean": -2.43, "tensor": [[-2.71, 0.09, -0.3], [0.09, -2.29, 0], [-0.2, -0.01, -2.29]]}, {"site": "O21", "mean": -2.44, "tensor": [[-2.4, -0.18, 0.18], [-0.22, -2.57, 0.24], [0.26, 0.29, -2.36]]}, {"site": "O22", "mean": -2.44, "tensor": [[-2.45, -0.17, 0.16], [-0.2, -2.53, 0.19], [0.25, 0.26, -2.33]]}, {"site": "O23", "mean": -2.43, "tensor": [[-2.7, 0.1, -0.26], [0.1, -2.29, 0.05], [-0.15, 0.03, -2.31]]}, {"site": "O24", "mean": -2.42, "tensor": [[-2.7, 0.18, 0.23], [0.09, -2.25, 0.01], [0.19, 0, -2.3]]}]}, "ground_state": {"method": "r²SCAN", "program": "dft", "energy_above_hull_meV_per_atom": 1, "magnetic_order": "ferrimagnetic", "kind_of_order_is_decided_in_this_method": false}, "notes_on_the_results": {"notes": ["The remaining notes are on the crystal's structure and ground state.", "The magnetic order is undecided, since the lowest states are too close to rank with confidence."]}, "run_times": {"this_property": ["HSE06 single point (40 atoms, 8 k-points, spin-polarised): 2.0 min on 16 vCPUs (Intel Xeon).", "HSE06 DFPT permittivity and Born charges with their ground state (40 atoms, 8 k-points, further k-points of its own for the field's response, spin-polarised): 17 min on 32 vCPUs (Intel Xeon).", "Together these used 9.6 vCPU-hours."]}}